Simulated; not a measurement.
{"formula": "CaGa4O7", "space_group": "Pmn2_1", "property": "lattice thermal conductivity", "of": {"temperature_K": 600}, "method": {"name": "the phonons' Boltzmann equation by relaxation times, with three-phonon and isotope scattering, and wave-like tunnelling between branches, on forces from r²SCAN", "program": "The DFT code and phono3py 4.13, with our own scripts for the force constants", "known_error": "In our tests near 300 K, some in PBEsol, crystals that were too anharmonic for this method or had imaginary modes came out at 0.3 to 4 times the measured value."}, "notes": ["The crystal is taken as perfectly ordered, and any mixing of its elements on one kind of site, as in a solid solution, would usually lower the conductivity, and greatly if their masses differ widely.", "An element's sites are numbered in the order in which the structure lists them.", "Wavevectors q are in the reciprocal axes of the conventional cell.", "The remaining notes are on the crystal's structure and ground state.", "The gap in r²SCAN is typically 20 to 30% too narrow, by our tests."], "caution": "Some of these results are doubtful; see the notes after them.", "values": {"conductivity_W_per_m_K": null}, "structure": {"cell": {"a": 13.138, "b": 5.233, "c": 4.945}, "sites": [["Ca", "2a", 0, 0.057, 0], ["Ga", "4b", 0.1176, 0.6608, 0.462], ["Ga", "4b", 0.2483, 0.1752, 0.4467], ["O", "2a", 0, 0.802, 0.3426], ["O", "4b", 0.124, 0.7597, 0.8193], ["O", "4b", 0.129, 0.3279, 0.3617], ["O", "4b", 0.23, 0.8387, 0.3195]], "relaxed_in": "r²SCAN", "starting_structure": "a calculated one from the Alexandria database"}, "ground_state": {"method": "r²SCAN", "program": "dft", "energy_above_hull_meV_per_atom": 109, "magnetic_order": "none"}, "notes_on_the_results": {"notes": ["The conductivity isn't settled, since the fitted force constants give imaginary phonons, among them a long sound wave of 8i cm⁻¹ at q = (0, 0, 1/7) (in the Brillouin zone of Pmn2_1), moving the atoms mostly along b, with 57% of its kinetic energy on Ga (30% on Ga1 and 27% on Ga2), 24% on O and 19% on Ca, which may be the fit's error or a real instability.", "With the imaginary modes simply left out, phono3py gives 0.92 W/(m K) at 600 K, as a mean over directions, with principal values from 0.87 to 0.98. That is by relaxation times and tunnelling, and without four-phonon scattering. It may be far off, and counts as no value. In our test in DFT, five real crystals with modes of up to 110i cm⁻¹ came out at 0.3 to 1.9 times their measured conductivities.", "A separate calculation of its harmonic spectrum, by frozen waves, found no imaginary mode at its own wavevectors.", "The remaining notes are on the crystal's structure and ground state.", "The crystal lies 109 meV per atom above another structure of this formula, a measured one (COD 2002230) in space group C2/c."]}, "run_times": {"this_property": ["Drawing of randomly displaced supercells: 2 s on 4 vCPUs (Intel Xeon).", "r²SCAN single point, 72 runs: from 6 s (72 atoms, 4 k-points) to 37 s (120 atoms, 2×2×2 k-mesh) on 16 vCPUs (AMD EPYC), summing to 16 min.", "r²SCAN single point, 2 runs (72 atoms, 3 k-points): 17 to 18 s each on 4 vCPUs (AMD EPYC).", "r²SCAN DFPT permittivity and Born charges with their ground state (24 atoms, 32 k-points, further k-points of its own for the field's response): 32 s on 16 vCPUs (AMD EPYC).", "phono3py, harmonic phonons, after a fit of force constants to given forces (24 atoms, 243 q-points): 3.6 min on 16 vCPUs (AMD EPYC).", "phono3py, phonon Boltzmann transport by relaxation times with three-phonon scattering, after a fit of force constants to given forces (24 atoms, 243 q-points): 4.6 min on 16 vCPUs (AMD EPYC).", "Together these used 6.6 vCPU-hours."]}}